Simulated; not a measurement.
{"formula": "InCrTe2", "space_group": "P-3m1", "property": "magnetocrystalline anisotropy and orbital moments", "method": {"name": "r²SCAN with spin–orbit coupling, in the projected form, by second variation, summed by tetrahedra", "program": "dft", "known_error": "On 20 ferromagnetic metals in our tests, given their measured structures and orders, it had the measured easy direction for 16 and the anisotropy constant within a factor of two for 10, but another order can reverse its sign. r²SCAN has no unique form for spins that can tilt. On 60 random magnets with small cells, in the DFT code but with smearing, older PAW data and coarser k-meshes, the spin–orbit part in its multicollinear form, which we trust less, differed from the projected form's by a median of 21%, and had the other sign for 6. In the projected form, second variation came within 10% of self-consistent runs for 56 of the 58 of those that had both."}, "notes": ["The anisotropy is for 0 K, and includes the dipolar energy. We haven't tested the orbital moments against measurements.", "The remaining notes are on the crystal's structure and ground state.", "r²SCAN+rVV10 can give a metal moments that are too large, or that the real one lacks, and can choose the wrong order.", "r²SCAN puts the magnetic metals Cr, Fe and Co too low in energy beside many of their compounds, so this crystal's energy above the hull may be too high."], "values": {"anisotropy_constant_MJ_per_m3": 0.94, "anisotropy_energy_meV_per_magnetic_atom": 0.64, "easy_axis": "c", "direction_is_clear_of_the_k_point_error": true, "orbital_moments_μB": {"spins along c": {"Cr": 0.025, "Te": 0.02}, "spins along a": {"Cr": 0.015, "Te": 0.015}}}, "structure": {"cell": {"a": 4.086, "c": 7.61}, "sites": [["In", "1a", 0, 0, 0], ["Cr", "1b", 0, 0, 0.5], ["Te", "2d", "1/3", "2/3", 0.3061]], "relaxed_in": "r²SCAN+rVV10", "starting_structure": "a guess, made by putting other elements into another crystal's structure, and relaxing or resizing it with learned potentials"}, "ground_state": {"method": "r²SCAN+rVV10", "program": "dft", "energy_above_hull_meV_per_atom": 63, "magnetic_order": "antiferromagnetic"}, "notes_on_the_results": {"notes": ["In the calculated order, spins are parallel out to 7.08 Å, and opposed in all of the Cr–Cr pairs at 7.61 Å and in none at 8.17 Å. The real crystal's pattern can be another.", "Spin–orbit coupling is added to the collinear state by second variation. In r²SCAN the spin moments within atomic spheres are Cr ±3.38, Te ±0.13 μB.", "The easy axis is c. Spins at right angles to it, along a, cost 0.64 meV per magnetic atom more, so K = 0.94 MJ/m³, to within about 0.02 from the k-points and how they are summed.", "In meV per magnetic atom, the energy along a less that along c is made of +0.74 from spin–orbit coupling in second variation with smearing, −0.02 from removing the smearing and −0.08 from the dipolar fields between the atoms (without a sample's shape). Half the change in each element's spin–orbit energy is In −0.14, Cr +0.00, Te +0.83. That splits what two elements cause together equally between them, and would add up to the first part if second order were exact.", "Orbital moments are means over a site's atoms, projected on orthogonalised (Löwdin) atomic orbitals, in second variation, and positive where parallel to the atom's spin.", "The dipolar part is summed over the spin density of the run without spin–orbit coupling. It leaves out each atom's field on itself, taking an atom to be all the points that lie nearest to it. With touching spheres as the atoms, it would be −0.07 meV per magnetic atom, in place of −0.08.", "In its projected form, r²SCAN sees the spin density only along the direction that is being tested, so a tilt of the spins away from that direction has no exchange field.", "The finest k-mesh has 6,075 points. The directions' energies are summed on it by tetrahedra, which have no smearing but converge more slowly with the k-mesh. The density, the spin and orbital moments and the elements' shares have a Gaussian smearing of 0.1 eV. The PAW data and the cutoff, of 528 eV, are the defaults of the DFT code."]}, "run_times": {"this_property": ["r²SCAN single point (8 atoms, 225 k-points, spin-polarised): 13 s on 4 vCPUs (Intel Xeon).", "NumPy and SciPy, dipolar sum over the spin density: 3 s on 4 vCPUs (Intel Xeon).", "r²SCAN single point with force-theorem magnetic anisotropy, continued from the converged state, 2 runs (8 atoms, 225 k-points, spin-polarised): 2.6 min (1,800-point k-mesh for the non-self-consistent bands) and 5.8 min (6,075-point k-mesh for the non-self-consistent bands) on 4 vCPUs (Intel Xeon).", "Together these used 34 vCPU-minutes."]}}